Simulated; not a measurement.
{"formula": "Hf3Rh2Cu", "space_group": "P4/mmm", "property": "relaxed structure and formation energy", "method": {"name": "r²SCAN", "program": "dft", "known_error": "On alloys and other crystals with few anions or none in our tests, it missed measured formation enthalpies by 0.05 eV per atom and volumes by 1.5% on average. Its competing phases and elements may have used any of our builds. Put on one zero, their energies agreed within 0.13 meV per atom in nine of ten, but about one magnetic run in fifty ended in another state."}, "notes": ["A learned potential took the relaxation's first steps, and DFT finished it. No distortion of lower symmetry was looked for, except any that an order of spins or orbitals brings, so the crystal may be unstable against one.", "The values with spin–orbit coupling rest on a further run, with no atom moved. All the others leave it out.", "The hull is built from a list of measured and predicted phases of these elements, in the same method. Most of those were relaxed by a learned potential and then loosely by DFT, which in a few left the potential's cell as it was.", "In our tests the cohesive energies of 22 transition metals missed by 0.4 eV per atom on average, and a compound carries its elements' errors in proportion.", "The states at the Fermi level are averaged over about 0.1 eV.", "A label such as Hf1 counts that element's sites, in the structure's order.", "The formation energy is relative to hcp Hf, fcc Rh and fcc Cu.", "Our list of phases has no other structure of this formula, so none was compared."], "values": {"formation_energy_eV_per_atom": -0.637, "energy_above_hull_meV_per_atom": 52, "cohesive_energy_eV_per_atom": 6.28, "band_gap_eV": 0.0, "states_at_fermi_level_per_eV_per_atom": 0.68, "unenhanced_sommerfeld_coefficient_mJ_per_K2_per_mol_of_atoms": 1.6, "density_g_per_cm3": 13.07, "volume_Å3_per_atom": 17.04, "magnetic_order": "none", "formation_energy_with_spin_orbit_eV_per_atom": -0.643, "band_gap_with_spin_orbit_eV": 0.0, "states_at_fermi_level_with_spin_orbit_per_eV_per_atom": 0.73, "dimensions_of_bonding": 3, "is_polar": false, "nearest_neighbours_Å": {"Hf–Cu": 2.8, "Hf–Rh": 2.81}, "neighbours": {"Hf1": "8 Rh at 2.81 Å and 6 Hf (2 at 3.21 and 4 at 3.26 Å)", "Hf2": "4 Cu at 2.80 Å, 4 Rh at 2.82 Å and 6 Hf (1 at 3.18, 1 at 3.21 and 4 at 3.26 Å)", "Rh": "8 Hf (4 at 2.81 and 4 at 2.82 Å), 5 Rh (1 at 3.20 and 4 at 3.26 Å) and 1 Cu at 3.20 Å", "Cu": "8 Hf at 2.80 Å, 2 Rh at 3.20 Å and 4 Cu at 3.26 Å"}, "lowest_mixture_of_other_formulas": [{"formula": "HfRh", "space_group": "Cmcm", "share_of_atoms": 0.667, "formation_energy_eV_per_atom": -0.946, "structure_is_by_analogy": true}, {"formula": "Hf7Cu10", "space_group": "Cmce", "share_of_atoms": 0.218, "formation_energy_eV_per_atom": -0.19, "structure_is_from": "the Materials Project"}, {"formula": "Hf2Cu", "space_group": "I4/mmm", "share_of_atoms": 0.115, "formation_energy_eV_per_atom": -0.153, "structure_is_from": "the Materials Project"}], "energy_above_that_mixture_meV_per_atom": 52}, "structure": {"cell": {"a": 3.263, "c": 9.606}, "sites": [["Hf", "1a", 0, 0, 0], ["Hf", "2g", 0, 0, 0.3346], ["Rh", "2h", 0.5, 0.5, 0.1664], ["Cu", "1d", 0.5, 0.5, 0.5]], "relaxed_in": "r²SCAN", "before_relaxation": {"source": "a calculated one from the Alexandria database", "space_group": "P4/mmm", "cell": {"a": 3.277, "c": 9.679}, "sites": [["Hf", "1a", 0, 0, 0], ["Hf", "2g", 0, 0, 0.3347], ["Rh", "2h", 0.5, 0.5, 0.167], ["Cu", "1d", 0.5, 0.5, 0.5]]}}, "notes_on_the_results": {"notes": ["No lower state came from starting with parallel or opposed spins."]}, "run_times": {"relaxation_and_ground_state": ["The learned potential PET-MAD, first guess at the structure, which DFT may not use (6 atoms): 9 s on 4 vCPUs (Intel Xeon).", "r²SCAN single point, 13 runs: from 9 s (6 atoms, 324 k-points, light settings) to 65 s (12 atoms, 192 k-points, spin-polarised, light settings) on 4 vCPUs, summing to 5.1 min.", "r²SCAN relaxation (6 atoms, 384 k-points, 5 steps): 18 s on 4 vCPUs (AMD EPYC).", "r²SCAN relaxation (6 atoms, 864 k-points, 4 steps): 10 s on 16 vCPUs (AMD EPYC).", "r²SCAN single point with band energies (6 atoms, 432 k-points, bands at 205 k-points): 22 s on 4 vCPUs (AMD EPYC).", "r²SCAN single point with density of states (6 atoms, 243 k-points, 1,944-point k-mesh for the density of states): 14 s on 4 vCPUs (AMD EPYC).", "r²SCAN+SOC single point with density of states (6 atoms, 243 k-points, 1,944-point k-mesh for the density of states): 21 s on 16 vCPUs (Intel Xeon).", "Together these used 33 vCPU-minutes."]}}